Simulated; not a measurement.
{"formula": "In2S3", "space_group": "C2/m", "property": "spin–orbit splittings at the band edges", "method": {"name": "r²SCAN with spin–orbit coupling", "program": "dft", "known_error": "In our tests on 11 semiconductors with no atom heavier than tellurium, r²SCAN's split-off energies were typically 5% under the measured ones (in Carrier and Wei, arXiv:cond-mat/0403409), while its gaps are usually too narrow, and its spin splittings have had only one test against measurement (Sakano et al., arXiv:1205.3005)."}, "notes": ["The bands, and so the gap, were made self-consistent with spin–orbit coupling, with no atom moved.", "The crystal has an inversion, which with time reversal keeps every level twofold, so no band's spins are split.", "Coordinates of k are in the reciprocal axes of the conventional cell."], "values": {"r²SCAN_gap_without_the_coupling_eV": 0.92, "r²SCAN_gap_with_the_coupling_eV": 0.93, "valence_top_at": "near k = (0.03, 0.19, 0)", "conduction_bottom_at": "Γ", "valence_spin_splitting_meV": 0, "valence_spin_splitting_coefficient_α_eV_Å": 0, "conduction_spin_splitting_meV": 0, "conduction_spin_splitting_coefficient_α_eV_Å": 0}, "measured": ["Measured on In2S3 (I41/amd): band gap 2.1 eV.", "Measured on In2S3 (β, I41/amd): band gap 2.0 eV.", "Measured on In2S3 (I41/amd): band gap 2.12 eV (powder, optical characterisation)."], "structure": {"cell": {"a": 16.496, "b": 3.947, "c": 7.531, "beta": 102.71}, "sites": [["In", "4i", 0.0883, 0, 0.3036], ["In", "4i", 0.3369, 0, 0.1858], ["S", "4i", 0.1713, 0, 0.0598], ["S", "4i", 0.1825, 0, 0.6063], ["S", "4i", 0.4989, 0, 0.2462]], "relaxed_in": "r²SCAN", "starting_structure": "a calculated one from the Open Quantum Materials Database"}, "ground_state": {"method": "r²SCAN", "program": "dft", "energy_above_hull_meV_per_atom": 30, "magnetic_order": "none"}, "notes_on_the_results": {"notes": ["Without the coupling, neither edge is a threefold level that lies clear of the other bands, so no split-off energy is given.", "The remaining notes are on the crystal's structure and ground state.", "The crystal lies 30 meV per atom above another structure of this formula, a measured one (COD 4000813) in space group I4_1/amd.", "At its size, the gap in r²SCAN is typically 20 to 40% too narrow, by our tests, and can be under half the real one."]}, "run_times": {"this_property": ["r²SCAN+SOC single point with band energies (10 atoms, 80 k-points, with a search for the band edges over many further k-points): 20 s on 16 vCPUs (AMD EPYC)."]}}